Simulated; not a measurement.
{"material": "amorphous SiO₂/largely crystalline HfO₂ with an oxide layer of 75% Ac and 25% Lu", "family": "dipole layers between amorphous silica and largely crystalline hafnia", "design": {"dopant": "Ac", "codopant": "Lu", "share": 25}, "added_cations_1e14_per_cm2": {"Ac": 5.44, "Lu": 1.81}, "method": "Learned potentials made this structure. NEP89 quenched the two films, and PET-MAD relaxed them, and then, with every mass set to 25 u, melted the middle of the stack at 5000 K, held it at 3200 K for 4.5 ps, cooled it to 1400 K in 9 ps and then to 100 K, and relaxed it. r²SCAN at 500 eV (PAW, Γ point, dipole correction) then relaxed it for up to 12 steps, towards 0.12 eV/Å. Atoms tagged 0 stayed where the potentials put them, and those tagged 2 moved as one body. The undoped stacks' and crystalline oxides' values were calculated beforehand in the DFT code, with the same PAW files. A threshold shift is the vacuum step of a blank, which is the same stack with a layer of HfO₂, less this stack's.", "check_against_measurements": "This method missed its check: for six elements, differences between mean shifts were 0.32 V off, where 0.25 was allowed and predicting no change gives 0.44. That supports a large change's direction, and not its size. The other quantities are unchecked. No measured shift was compared for Ac. No measured shift was compared for Lu.", "limits": "There is no silicon channel, gate metal or fixed charge, and the layer was put at the interface by hand. The potentials have no explicit long-range electrostatics. PET-MAD's energies favour large dipoles more than r²SCAN's do, so it probably exaggerates differences between layers. The slab's free faces can set its gap. The melt's height is fixed by an assumed volume for each oxide, which the added thickness mostly repeats.", "note": "This is one small glass. Its step scatters from glass to glass by 0.6 to 1.2 V, depending on the layer, so only the mean of many is a prediction. A state's shares are as the DFT code divides it among the atoms, and another division would give other shares.", "zero_of_the_shifts": "The blank only adds HfO₂ to HfO₂, which should shift nothing, yet its vacuum step lies 0.26 ± 0.05 V from that of the stack with no layer, for an unknown cause. So the zero of these shifts is unsure by about that much, and those from the blank were mostly more negative than the measured ones.", "threshold_shift_of_all_cells_V": {"mean": -0.499, "standard_error": 0.071, "cells": 128, "mean_from_the_stack_with_no_layer": -0.234}, "r2SCAN": {"vacuum_step_hafnia_less_silica_eV": -1.371, "slab_gap_eV": 4.072, "highest_filled_state_shares": {"Si": 0.0, "O": 0.94, "Hf": 0.03, "Lu": 0.01, "Ac": 0.02}, "lowest_empty_state_shares": {"Si": 0.0, "O": 0.39, "Hf": 0.61, "Lu": 0.0, "Ac": 0.0}, "threshold_shift_V": -0.108, "largest_force_left_eV_per_angstrom": 0.567, "dopants": {"Ac": {"effective_coordination_number": 6.0, "oxygen_bond_angstrom": 2.535, "share_of_its_oxygens_on_Si": 0.39, "share_of_its_oxygens_on_Hf": 0.64}, "Lu": {"effective_coordination_number": 5.57, "oxygen_bond_angstrom": 2.239, "share_of_its_oxygens_on_Si": 0.73, "share_of_its_oxygens_on_Hf": 0.27}}, "Si_O_Si_bridges": 43, "oxygens_on_one_Si": 11, "O_O_bonds": 0}, "structure_from_the_learned_potentials": {"cell_angstrom": [10.5, 10.5, 29.0], "elements": "Si O Si O O O O O O Si O O Si O O O Si O O O Si O O O Si O O O O O Si O Si Si Si Si Si Si O O O O O Si Si O O O Si O O Si O Si Si O O Si O Si O O O O Si O O O O O Si O O Hf O O O O O O O O Hf Hf O Hf O O Hf O O O O O O O O O Hf Hf Hf Hf Hf Hf Hf O Hf O O O O O Hf Hf Hf Hf O O O Hf O O O Hf O O O Hf O O O O O Hf Hf O O O O Hf O Hf O O Lu O O Ac Lu Ac O O O Ac O O O O Ac O O Ac O Ac", "tags": "00101001100001000111111100000101000011100011011011010110011001000110111021122122111211212121211222121211122111121121221122221122221212211212122111111111111111111111", "positions_angstrom": [[4.132, 8.754, 5.755], [2.688, 8.373, 5.053], [0.37, 9.888, 11.948], [7.721, 10.191, 6.116], [8.33, 4.128, 12.999], [3.812, 10.216, 6.362], [1.936, 1.716, 5.873], [4.123, 3.225, 10.004], [5.723, 7.71, 11.006], [5.612, 3.394, 6.466], [0.353, 2.418, 7.963], [10.269, 0.332, 6.469], [8.254, 7.881, 8.29], [9.55, 2.911, 10.137], [8.756, 3.938, 7.725], [3.432, 5.638, 8.173], [9.342, 2.672, 8.556], [1.736, 2.64, 10.296], [3.716, 8.125, 12.54], [6.606, 3.276, 10.805], [4.154, 7.29, 11.216], [5.966, 5.449, 9.58], [7.463, 1.675, 12.765], [1.295, 6.331, 9.762], [0.407, 1.832, 6.424], [3.043, 1.366, 8.142], [9.001, 9.326, 8.273], [4.945, 4.82, 6.043], [0.233, 7.231, 5.374], [2.819, 8.297, 14.995], [9.237, 6.753, 5.813], [3.414, 7.745, 9.846], [8.638, 3.799, 6.098], [2.546, 6.866, 8.798], [3.883, 5.871, 6.618], [1.753, 7.31, 5.9], [0.664, 6.861, 11.197], [7.029, 3.166, 12.407], [3.459, 0.761, 10.786], [9.83, 2.774, 5.597], [2.514, 5.866, 5.723], [5.71, 3.415, 8.071], [0.466, 3.064, 12.466], [3.087, 0.749, 12.397], [7.04, 8.724, 5.897], [7.933, 7.306, 9.732], [0.047, 0.692, 11.001], [8.46, 1.379, 8.078], [5.621, 3.852, 9.631], [1.194, 5.641, 16.521], [4.424, 7.41, 6.643], [8.758, 5.805, 12.838], [5.634, 8.903, 5.092], [6.75, 6.538, 10.501], [0.275, 2.313, 11.06], [9.16, 6.843, 7.436], [8.917, 5.226, 5.385], [3.105, 1.95, 9.689], [0.667, 8.496, 11.139], [3.354, 1.25, 6.574], [6.888, 8.104, 7.418], [9.691, 6.284, 11.566], [7.098, 3.296, 5.801], [4.581, 2.198, 6.062], [8.854, 0.055, 7.228], [1.598, 6.231, 12.362], [5.781, 3.594, 13.385], [1.863, 7.658, 7.52], [10.016, 5.732, 14.124], [4.1, 10.498, 13.51], [3.929, 8.89, 13.97], [8.114, 7.74, 5.15], [9.153, 1.547, 23.893], [9.348, 10.114, 16.593], [8.118, 8.527, 20.281], [6.344, 1.545, 23.943], [9.154, 5.05, 23.89], [8.325, 5.032, 20.147], [1.414, 3.296, 22.131], [3.909, 8.546, 23.894], [6.252, 6.269, 16.179], [8.494, 4.841, 16.12], [3.762, 10.284, 19.829], [10.448, 10.294, 23.52], [8.143, 3.1, 18.066], [4.067, 3.169, 19.79], [3.904, 1.552, 23.889], [5.866, 6.332, 18.882], [7.781, 1.547, 22.42], [7.84, 1.578, 20.284], [3.945, 6.795, 21.934], [2.658, 1.62, 20.301], [9.16, 8.548, 23.894], [0.486, 6.529, 19.167], [0.378, 3.639, 18.804], [3.901, 5.05, 23.894], [6.343, 5.045, 23.944], [3.939, 3.303, 21.934], [6.9, 4.971, 17.637], [5.198, 6.796, 23.52], [8.888, 6.805, 15.716], [2.533, 5.048, 22.418], [9.156, 3.135, 19.77], [1.35, 1.704, 18.46], [4.238, 6.945, 19.793], [6.664, 3.297, 22.13], [10.451, 6.796, 23.515], [7.954, 6.902, 13.865], [3.122, 4.868, 14.217], [5.769, 3.692, 18.991], [7.84, 0.126, 18.0], [9.19, 3.295, 21.936], [1.732, 5.11, 18.336], [8.905, 10.355, 19.795], [7.781, 5.047, 22.42], [6.467, 1.835, 17.962], [9.193, 10.295, 21.936], [1.094, 5.047, 23.941], [2.842, 3.207, 18.092], [9.1, 6.828, 19.669], [1.094, 1.545, 23.947], [6.35, 8.548, 23.945], [6.667, 10.296, 22.128], [5.193, 3.297, 23.518], [3.061, 5.015, 20.168], [5.525, 0.753, 16.531], [6.669, 6.798, 22.133], [5.201, 10.295, 23.518], [1.417, 10.297, 22.132], [3.944, 10.293, 21.937], [3.184, 6.65, 18.136], [9.194, 6.798, 21.934], [5.032, 8.839, 19.302], [2.536, 8.548, 22.42], [2.53, 1.547, 22.42], [7.955, 8.787, 15.811], [8.622, 0.898, 15.251], [1.42, 6.798, 22.126], [10.347, 1.342, 19.754], [10.444, 3.295, 23.52], [8.342, 6.794, 17.819], [7.786, 8.547, 22.421], [1.101, 8.545, 23.943], [2.715, 8.516, 20.284], [1.626, 6.405, 14.551], [6.016, 3.406, 16.525], [2.584, 0.062, 18.208], [4.442, 2.392, 15.147], [2.598, 4.248, 12.197], [7.53, 9.965, 13.59], [7.264, 5.857, 11.85], [4.124, 5.724, 11.612], [1.762, 10.367, 12.671], [6.025, 8.508, 17.141], [0.329, 1.154, 16.82], [10.081, 9.384, 18.486], [10.393, 8.246, 15.937], [3.146, 2.252, 12.951], [1.614, 8.393, 17.612], [5.399, 8.551, 14.545], [9.698, 9.629, 12.981], [5.536, 5.966, 13.932], [5.069, 1.295, 19.353], [9.576, 3.092, 14.972]]}, "structure_after_r2SCAN": {"cell_angstrom": [10.5, 10.5, 29.0], "elements": "Si O Si O O O O O O Si O O Si O O O Si O O O Si O O O Si O O O O O Si O Si Si Si Si Si Si O O O O O Si Si O O O Si O O Si O Si Si O O Si O Si O O O O Si O O O O O Si O O Hf O O O O O O O O Hf Hf O Hf O O Hf O O O O O O O O O Hf Hf Hf Hf Hf Hf Hf O Hf O O O O O Hf Hf Hf Hf O O O Hf O O O Hf O O O Hf O O O O O Hf Hf O O O O Hf O Hf O O Lu O O Ac Lu Ac O O O Ac O O O O Ac O O Ac O Ac", "tags": "00101001100001000111111100000101000011100011011011010110011001000110111021122122111211212121211222121211122111121121221122221122221212211212122111111111111111111111", "positions_angstrom": [[4.132, 8.754, 5.755], [2.688, 8.373, 5.053], [0.41, 9.817, 12.042], [7.721, 10.191, 6.116], [8.324, 3.942, 12.842], [3.812, 10.216, 6.362], [1.936, 1.716, 5.873], [4.073, 3.252, 9.982], [5.765, 7.66, 10.972], [5.612, 3.394, 6.466], [0.353, 2.418, 7.963], [10.269, 0.332, 6.469], [8.254, 7.881, 8.29], [9.567, 2.85, 10.136], [8.756, 3.938, 7.725], [3.432, 5.638, 8.173], [9.342, 2.672, 8.556], [1.732, 2.472, 10.272], [3.719, 8.032, 12.435], [6.61, 3.25, 10.652], [4.183, 7.251, 11.108], [5.96, 5.478, 9.428], [7.468, 1.475, 12.35], [1.299, 6.327, 9.706], [0.407, 1.832, 6.424], [3.043, 1.366, 8.142], [9.001, 9.326, 8.273], [4.945, 4.82, 6.043], [0.233, 7.231, 5.374], [2.975, 8.234, 14.886], [9.237, 6.753, 5.813], [3.436, 7.792, 9.774], [8.638, 3.799, 6.098], [2.546, 6.866, 8.798], [3.883, 5.871, 6.618], [1.753, 7.31, 5.9], [0.635, 6.776, 11.145], [7.041, 2.999, 12.236], [3.614, 0.699, 10.69], [9.83, 2.774, 5.597], [2.514, 5.866, 5.723], [5.71, 3.415, 8.071], [0.534, 3.032, 12.413], [3.203, 0.642, 12.286], [7.04, 8.724, 5.897], [7.952, 7.333, 9.736], [-0.014, 0.608, 11.104], [8.46, 1.379, 8.078], [5.581, 3.887, 9.596], [1.372, 4.735, 15.996], [4.424, 7.41, 6.643], [8.773, 5.587, 12.628], [5.634, 8.903, 5.092], [6.762, 6.487, 10.411], [0.275, 2.218, 11.06], [9.16, 6.843, 7.436], [8.917, 5.226, 5.385], [3.141, 1.906, 9.679], [0.504, 8.41, 11.198], [3.354, 1.25, 6.574], [6.888, 8.104, 7.418], [9.709, 6.055, 11.357], [7.098, 3.296, 5.801], [4.581, 2.198, 6.062], [8.854, 0.055, 7.228], [1.622, 6.153, 12.258], [5.781, 3.381, 13.192], [1.863, 7.658, 7.52], [10.036, 5.498, 13.871], [4.24, 10.4, 13.362], [4.057, 8.797, 13.834], [8.114, 7.74, 5.15], [9.355, 1.385, 23.473], [9.467, 10.202, 16.144], [8.354, 8.382, 19.894], [6.546, 1.383, 23.523], [9.356, 4.887, 23.47], [8.512, 4.871, 19.678], [1.616, 3.134, 21.711], [4.111, 8.384, 23.474], [6.425, 6.148, 15.915], [8.696, 4.8, 16.051], [3.969, 10.146, 19.421], [10.65, 10.132, 23.1], [8.404, 2.857, 17.655], [4.283, 3.005, 19.392], [4.106, 1.39, 23.469], [5.967, 6.126, 18.608], [7.983, 1.384, 22.0], [8.056, 1.404, 19.9], [4.147, 6.633, 21.514], [2.85, 1.474, 19.908], [9.362, 8.386, 23.473], [0.624, 6.326, 18.568], [0.64, 3.452, 18.55], [4.103, 4.887, 23.474], [6.545, 4.883, 23.524], [4.141, 3.141, 21.514], [7.057, 4.834, 17.342], [5.4, 6.634, 23.1], [8.983, 6.676, 15.405], [2.734, 4.885, 21.998], [9.355, 2.961, 19.354], [1.558, 1.565, 18.081], [4.314, 6.746, 19.36], [6.866, 3.134, 21.71], [10.653, 6.634, 23.095], [8.029, 6.769, 13.585], [3.278, 4.764, 13.982], [6.027, 3.489, 18.71], [8.012, 0.003, 17.62], [9.392, 3.133, 21.516], [1.907, 4.873, 17.851], [9.112, 10.197, 19.359], [7.983, 4.884, 21.999], [6.661, 1.695, 17.541], [9.395, 10.133, 21.516], [1.296, 4.885, 23.521], [3.103, 3.012, 17.67], [9.298, 6.672, 19.233], [1.296, 1.383, 23.527], [6.552, 8.386, 23.525], [6.869, 10.133, 21.708], [5.395, 3.134, 23.098], [3.233, 4.835, 19.773], [5.654, 0.62, 16.201], [6.871, 6.636, 21.713], [5.403, 10.132, 23.098], [1.619, 10.135, 21.711], [4.146, 10.131, 21.517], [3.291, 6.42, 17.649], [9.396, 6.636, 21.513], [5.137, 8.639, 18.907], [2.738, 8.385, 22.0], [2.732, 1.385, 22.0], [8.304, 8.72, 15.453], [8.546, 0.997, 15.081], [1.622, 6.636, 21.706], [10.552, 1.162, 19.35], [10.646, 3.133, 23.1], [8.396, 6.847, 17.519], [7.987, 8.384, 22.001], [1.302, 8.383, 23.523], [2.84, 8.377, 19.872], [1.606, 6.236, 14.406], [6.154, 3.313, 16.251], [2.801, -0.033, 17.813], [4.358, 2.372, 15.025], [2.674, 4.154, 12.039], [7.524, 9.876, 13.31], [7.277, 5.663, 11.657], [4.135, 5.671, 11.382], [1.908, 10.22, 12.522], [6.309, 8.414, 16.846], [0.577, 1.106, 16.378], [10.258, 9.325, 17.965], [10.795, 7.511, 15.56], [3.133, 2.137, 12.834], [1.83, 8.323, 17.246], [5.552, 8.42, 14.319], [9.926, 9.659, 13.284], [5.591, 5.803, 13.724], [5.279, 1.123, 18.987], [9.877, 3.104, 14.871]]}, "run_times": ["melt and quench of 2 cells with the learned potential PET-MAD, 64 runs (164 atoms): 3,224 to 7,169 s each on 4 vCPUs (AMD EPYC, Intel Xeon).", "r²SCAN relaxation, 128 runs (164 atoms): 343 to 2,541 s each on 16 vCPUs (AMD EPYC, Intel Xeon).", "HSE06 single point, 4 runs (164 atoms): 760 to 2,092 s each on 16 vCPUs (AMD EPYC, Intel Xeon)."]}